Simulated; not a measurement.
{"formula": "CaAl2S4", "space_group": "Pnma", "property": "effective masses", "method": {"name": "r²SCAN without spin–orbit coupling or phonons, as the bare bands' conductivity masses, averaged over each edge's carriers at 300 K", "program": "The DFT code and BoltzTraP2 26.3.1", "known_error": "In our tests against HSE06 with spin–orbit coupling, r²SCAN's mean masses were 8% off for the electrons of 12 semiconductors and 13% off for the holes of nine, which were mostly too light."}, "notes": ["A carrier's mass is the harmonic mean over directions.", "The distance to the next band is the least at one k-point, among the states within 0.1 eV of the edge.", "The remaining notes are on the crystal's structure and ground state.", "The gap in r²SCAN is typically 20 to 30% too narrow, by our tests."], "caution": "The crystal's structure or ground state is in some doubt; see the notes after the results.", "values": {"electron_mass_mₑ": 0.94, "electron_masses_by_direction_mₑ": {"along a": 0.62, "along b": 1.1, "along c": 1.4}, "electron_density_of_states_mass_mₑ": 1.5, "effective_density_of_conduction_states_at_300_K_per_cm3": 4.8e+19, "conduction_bottom_at": "Γ", "distance_to_the_next_conduction_band_eV": 0.0, "hole_mass_mₑ": 0.95, "hole_masses_by_direction_mₑ": {"along b": 0.44, "along a": 1.7, "along c": 3.5}, "hole_density_of_states_mass_mₑ": 1.2, "effective_density_of_valence_states_at_300_K_per_cm3": 3.5e+19, "valence_top_at": "Γ", "distance_to_the_next_valence_band_eV": 0.06}, "structure": {"cell": {"a": 13.52, "b": 7.402, "c": 6.031}, "sites": [["Ca", "4c", 0.2368, 0.25, 0.4981], ["Al", "4a", 0, 0, 0], ["Al", "4c", 0.4261, 0.25, 0.0925], ["S", "4c", 0.0702, 0.25, 0.2132], ["S", "4c", 0.4217, 0.25, 0.7218], ["S", "8d", 0.142, 0.508, 0.7565]], "relaxed_in": "r²SCAN", "starting_structure": "a guess, made by putting other elements into another crystal's structure, and relaxing or resizing it with learned potentials"}, "ground_state": {"method": "r²SCAN", "program": "dft", "energy_above_hull_meV_per_atom": 29, "magnetic_order": "none"}, "notes_on_the_results": {"notes": ["The remaining notes are on the crystal's structure and ground state.", "The crystal lies 29 meV per atom above another structure of this formula, one from the Materials Project in space group Fddd."]}, "run_times": {"this_property": ["r²SCAN single point with band energies, 6 runs (28 atoms, 18 k-points): from 11 s (bands at 24 k-points) to 43 s (bands at 320 k-points) on 16 vCPUs (AMD EPYC), summing to 3.0 min.", "BoltzTraP2, band interpolation and Boltzmann transport (28 atoms, 10 bands, 560 irreducible k-points): 8 s on 4 vCPUs (Intel Xeon).", "Together these used 49 vCPU-minutes."]}}